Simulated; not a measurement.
{"formula": "C12H9ClN2O2Ru", "space_group": "P-1", "property": "band gap", "method": {"name": "HSE06, without phonons or spin–orbit coupling, but for the values that name the coupling", "program": "dft", "known_error": ""}, "notes": ["If this gap lies between the filled and the empty d levels of Ru, excitations within that shell can absorb light far below it.", "HSE06's band edges were sought on its k-mesh, at points where the ground state's bands lie at or near their edges, and where its own levels pointed to a narrower gap. So a place that symmetry doesn't fix is usually taken from those bands, and is only rough.", "Coordinates of k are in the reciprocal axes of the conventional cell."], "structure": {"cell": {"a": 6.268, "b": 7.969, "c": 12.256, "alpha": 87.11, "beta": 82.21, "gamma": 78.3}, "sites": [["N", "2i", 0.0298, 0.0739, 0.1916], ["N", "2i", 0.3484, 0.9717, 0.7004], ["H", "2i", 0.0857, 0.5429, 0.6862], ["H", "2i", 0.1684, 0.0782, 0.4623], ["H", "2i", 0.251, 0.0315, 0.9073], ["H", "2i", 0.2597, 0.4846, 0.2042], ["H", "2i", 0.3088, -0.022, 0.0868], ["H", "2i", 0.2657, 0.3572, 0.4934], ["H", "2i", 0.3808, 0.5792, 0.6024], ["H", "2i", 0.4664, 0.2402, 0.0853], ["H", "2i", 0.4194, 0.8745, 0.3351], ["Ru", "2i", 0.1271, 0.1374, 0.8134], ["C", "2i", -0.0008, 0.3535, 0.2608], ["C", "2i", 0.0685, 0.7467, 0.0751], ["C", "2i", 0.0828, 0.7947, 0.7448], ["C", "2i", 0.1961, 0.3693, 0.1986], ["C", "2i", 0.2227, 0.088, 0.1341], ["C", "2i", 0.2914, 0.8209, 0.6838], ["C", "2i", 0.306, 0.2937, 0.8219], ["C", "2i", 0.3101, 0.2344, 0.1338], ["C", "2i", 0.3198, 0.1103, 0.4216], ["C", "2i", 0.3764, 0.2653, 0.4394], ["C", "2i", 0.4274, 0.7, 0.6138], ["C", "2i", 0.4611, 0.9957, 0.351], ["O", "2i", 0.1843, 0.68, 0.002], ["O", "2i", 0.4244, 0.3834, 0.8325], ["Cl", "2i", 0.0657, 0.7407, 0.3508]], "relaxed_in": "r²SCAN+rVV10", "starting_structure": "a measured one from the Crystallography Open Database"}, "values": {"band_gap_eV": 3.47, "gap_type": "indirect", "valence_top_at": "zone-boundary point k = (0, 0, 0.5)", "conduction_bottom_at": "zone-boundary point k = (0.5, 0.5, 0.5)", "least_direct_gap_eV": 3.54, "least_direct_gap_at": "near k = (0.39, 0.56, −0.11)", "band_gap_with_spin_orbit_eV": 3.46}, "ground_state": {"method": "r²SCAN+rVV10", "program": "dft", "energy_above_hull_meV_per_atom": 224, "band_gap_eV": 2.54, "magnetic_order": "none"}, "notes_on_the_results": {"notes": ["The gap with spin–orbit coupling is HSE06's, less the 0.01 eV that the coupling takes from the gap in r²SCAN on this structure.", "The remaining notes are on the crystal's structure and ground state.", "Its volume ends 8% smaller than in the measured structure from which it began. The calculation leaves out thermal and zero-point expansion."]}, "run_times": {"this_property": ["HSE06 single point with band energies (54 atoms, 18 k-points, bands at 7 k-points): 39 s on 32 vCPUs (AMD EPYC).", "r²SCAN single point, 2 runs (54 atoms): 10 s (18 k-points) and 20 s (72 k-points) on 16 vCPUs (AMD EPYC).", "r²SCAN single point with band energies, 2 runs (54 atoms, 18 k-points): 29 s (bands at 75 k-points) and 32 s (bands at 105 k-points) on 16 vCPUs (AMD EPYC).", "r²SCAN+SOC single point with band energies (54 atoms, 18 k-points, with a search for the band edges over many further k-points): 40 s on 16 vCPUs (Intel Xeon).", "Together these used 56 vCPU-minutes.", "Of these, the runs added for a study of the band edges with spin–orbit coupling (methods run: r²SCAN, r²SCAN+SOC) used 35 vCPU-minutes.", "A calculation may also rest on runs that weren't added for it."]}}